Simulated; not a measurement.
{"formula": "Tl2Cu2ThSe4", "space_group": "C2/m", "property": "Bader charges", "method": {"name": "r²SCAN+rVV10, with Bader's analysis of the density", "program": "our DFT code", "known_error": "In our tests on over 100 crystals, our DFT code's and VASP's mean charges of an element differed by 0.01 e in the median, and by about 0.3 e at most, in perchlorates, where our DFT code's match a calculation with all the electrons."}, "notes": ["Sites are numbered by element in the order of the structure's list, and are given only where an element's atoms differ by 0.05 e or more.", "A Bader charge is not an oxidation state: in a salt it's usually smaller, and in an alloy it also counts how the atoms share the space.", "Our own script averages the atoms' charges, and gives any maximum of the density on a bond between two like atoms of a non-metal or metalloid to those atoms.", "The values leave out spin–orbit coupling.", "The remaining notes are on the crystal's structure and ground state.", "r²SCAN+rVV10 puts Cu's and Ag's filled d levels too high, so such a compound's gap is typically 0.6 to 1.1 eV too narrow, and can close.", "With spin–orbit coupling a gap in r²SCAN+rVV10 is usually too narrow, so it needn't be nearer the real one than the gap without."], "structure": {"cell": {"a": 14.889, "b": 4.119, "c": 7.893, "beta": 109.59}, "sites": [["Tl", "4i", 0.1401, 0, 0.5693], ["Cu", "4i", 0.3153, 0, 0.0065], ["Th", "2a", 0, 0, 0], ["Se", "4i", 0.2044, 0, 0.1836], ["Se", "4i", 0.4744, 0, 0.2398]], "relaxed_in": "r²SCAN+rVV10", "starting_structure": "a calculated one from the Alexandria database"}, "values": {"mean_charges_e": {"Tl": 0.57, "Cu": 0.34, "Th": 2.17, "Se": -1.0}, "charges_of_unlike_sites_e": {"Se1": -0.94, "Se2": -1.06}, "mean_basin_volumes_Å3": {"Tl": 30.4, "Cu": 14.0, "Th": 21.3, "Se": 29.5}}, "ground_state": {"method": "r²SCAN+rVV10", "program": "our DFT code", "energy_above_hull_meV_per_atom": 4, "magnetic_order": "none"}, "run_times": {"this_property": ["Our DFT code, r²SCAN+rVV10 single point with Bader charges (9 atoms, 200 k-points): 35 s on 16 vCPUs (Intel Xeon)."]}}